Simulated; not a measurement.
{"formula": "Na4ReO5", "space_group": "P-1", "property": "refractive index and optical absorption", "method": {"name": "r²SCAN by independent particles, moved to HSE06's gap, without excitons, local fields, phonons or spin–orbit coupling", "program": "dft", "known_error": "We have no test on magnets, and in our tests on 54 other crystals with direct gaps over 1.2 eV, it missed the refractive index measured below the gap by 3% on average."}, "notes": ["Spin–orbit coupling, which is left out, may change the gap and this spectrum.", "The onsets share the error of HSE06's gap. In our one test on a magnet of a 4d or 5d metal HSE06's gap was about 2 eV wider than the measured one, and in 44 magnetic insulators of 3d metals it missed by 0.7 eV on average.", "Coordinates of k are in the reciprocal axes of the conventional cell.", "The remaining notes are on the crystal's structure and ground state.", "The magnetic orders were compared without spin–orbit coupling, which is strong on Re, and can change which is lowest.", "r²SCAN can choose the wrong magnetic order, or give one to a crystal that really has none."], "caution": "Some of these results are doubtful; see the notes after them.", "values": {"refractive_index_at_long_wavelengths": 2.05, "electronic_permittivity": 4.19, "refractive_index_at_589_nm": 1.68, "refractive_index_at_589_nm_by_polarisation": {"at 36° from c": 1.2, "at 14° from b": 1.84, "at 26° from a": 1.93}, "birefringence_at_long_wavelengths": 0.137, "birefringence_at_589_nm": 0.727, "abbe_number": null, "onset_of_direct_absorption_at_1_per_μm_eV": 1.71, "onset_above_band_gap_eV": 0.03, "onset_of_direct_absorption_at_10_per_μm_eV": 1.77, "direct_absorption_at_589_nm_per_μm": 11, "efficiency_of_an_ideal_solar_cell_0.5_μm_thick_by_direct_absorption_percent": 19.3}, "structure": {"cell": {"a": 5.597, "b": 5.622, "c": 8.457, "alpha": 109.07, "beta": 101.81, "gamma": 101.42}, "sites": [["Na", "1a", 0, 0, 0], ["Na", "1f", 0.5, 0, 0.5], ["Na", "2i", 0.0916, 0.2003, 0.7018], ["Na", "2i", 0.2008, 0.4003, 0.4016], ["Na", "2i", 0.2994, 0.5777, 0.0959], ["Re", "2i", 0.3977, 0.8013, 0.7966], ["O", "2i", 0.1154, 0.6405, 0.8482], ["O", "2i", 0.1895, 0.8127, 0.5913], ["O", "2i", 0.3107, 0.0163, 0.2339], ["O", "2i", 0.3779, 0.1615, 0.9619], ["O", "2i", 0.4412, 0.4705, 0.6778]], "relaxed_in": "r²SCAN", "starting_structure": "a calculated one from the Open Quantum Materials Database"}, "ground_state": {"method": "r²SCAN", "program": "dft", "energy_above_hull_meV_per_atom": 24, "magnetic_order": "ferromagnetic"}, "notes_on_the_results": {"notes": ["Every transition is moved up by 1.21 eV, which makes the least direct gap 1.71 eV, as in HSE06. The band gap in HSE06 is 1.69 eV, and without phonons nothing is absorbed between the two.", "The transition across r²SCAN's least direct gap, at a point near k = (−0.16, 0.31, 0.33), is forbidden or nearly so: its Kane energy 2|p|²/m is under 0.01 eV. No transition at that point up to 3.0 eV higher has a mean Kane energy of 1 eV. But absorption is strong just above that gap, so the transition across the least direct gap doesn't describe the edge.", "Some polarisation reaches 1 per μm at 1.71 eV, and at 1.80 eV all of them do, a spread of 0.09 eV. The first polarisation lies at 57° from c and the last at 9° from a, 90° apart.", "Up to 9 eV, the mean ε₂, smoothed by 0.1 eV, has peaks of 2.8 at 2.0 eV and 7.5 at 5.3 eV.", "Light of 589 nm lies above the direct gap, so the index there is the real part of a complex one, which we haven't tested and which can change fast with the wavelength. The mean index doesn't rise from 656 nm to 486, where it is 2.16 and 1.82, so it has no Abbe number.", "Sunlight (AM1.5G) offers 22.9 mA/cm² above the band gap of 1.69 eV, of which a film 500 nm thick on a mirror, with no reflection at its front, absorbs 15.2. With only the radiative loss of a perfect absorber with that gap, a film's efficiency would be 19.3%. That is as uncertain as the absorption near the edge.", "The shift exceeds the gap that it corrects, so the strength of the absorption near the edge is uncertain. Where that absorption is strong, the index is uncertain too, even at long wavelengths. In a magnet one shift for all transitions is crude, and those within an ion's own shell, which colour many such crystals, are missing. If p, d or f levels of Re form a band edge, spin–orbit coupling mixes them, which can brighten a weak or forbidden transition, though not one that parity forbids, and can shrink the spread between polarisations.", "HSE06 can hold up moments and open a false gap in a compound of a 4d or 5d metal that is really a metal, as many ruthenates and molybdates are.", "The remaining notes are on the crystal's structure and ground state.", "Without a U, the gap in r²SCAN of a compound with moments on an open d shell can be several times too narrow."]}, "run_times": {"this_property": ["HSE06 single point with band energies (20 atoms, 40 k-points, bands at 8 k-points, spin-polarised): 45 s on 16 vCPUs (AMD EPYC).", "r²SCAN single point with independent-particle optics (20 atoms, 196 k-points, 146 bands, k·p interpolation between the k-points, spin-polarised): 88 s on 16 vCPUs (Intel Xeon).", "r²SCAN single point with independent-particle optics (20 atoms, 196 k-points, 1 k-point for the optics, 33 empty bands, spin-polarised): 68 s on 16 vCPUs (Intel Xeon).", "Together these used 54 vCPU-minutes."]}}